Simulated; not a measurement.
{"formula": "Sr5Ca2Zn", "space_group": "Pbam", "property": "plasma frequency and Fermi velocity", "method": {"name": "r²SCAN", "program": "The DFT code and BoltzTraP2 26.3.1", "known_error": "In our tests on 28 metals, its plasma frequencies missed the measured ones by 13% in the median and were mostly too high, most of all in the magnets Fe and FeSn, at 1.7 and 2.6 times the measured."}, "notes": ["BoltzTraP2 interpolated the bands from 1518 irreducible k-points. The sums over the Fermi surface are at 300 K, without spin–orbit coupling. The plasma frequency is Drude's, unscreened. All electrons are taken to have one mean free path λ, which isn't calculated. Correlations that make electrons heavier are left out.", "These are the figures of the magnetic order that is given, and can change much with that order."], "caution": "The crystal's structure or ground state is in some doubt; see the notes after the results.", "structure": {"cell": {"a": 9.783, "b": 18.616, "c": 4.071}, "sites": [["Sr", "2a", 0, 0, 0], ["Sr", "4g", 0.0072, 0.2253, 0], ["Sr", "4h", 0.1926, 0.3968, 0.5], ["Ca", "4h", 0.1838, 0.6014, 0.5], ["Zn", "2c", 0, 0.5, 0]], "relaxed_in": "r²SCAN", "starting_structure": "a calculated one from the Alexandria database"}, "values": {"plasma_frequency_eV": 2.0, "rms_fermi_velocity_1e5_m_per_s": 3.03, "resistivity_times_mean_free_path_1e-16_ohm_m2": 41.2, "lowest_plasma_frequency_eV": 1.5, "highest_plasma_frequency_eV": 2.64, "resistivity_times_mean_free_path_along_best_axis_1e-16_ohm_m2": 25.8, "resistivity_times_mean_free_path_along_worst_axis_1e-16_ohm_m2": 66.9}, "ground_state": {"method": "r²SCAN", "program": "dft", "energy_above_hull_meV_per_atom": 56, "magnetic_order": "antiferromagnetic"}, "notes_on_the_results": {"notes": ["The plasma frequency is 2.64 eV along c, 1.67 along a and 1.50 along b, with a root mean square of 2.00. On their own k-mesh, these sums have 0.77 states per eV and atom at the Fermi level.", "The resistivity times λ is 25.8 × 10⁻¹⁶ Ω m² along c, 52.5 along a and 66.9 along b, with a harmonic mean of 41.2.", "The remaining notes are on the crystal's structure and ground state.", "Only some starts reach its moments, and DFT often gives such a metal moments that the real one lacks, so this one's may not be real."]}, "run_times": {"this_property": ["r²SCAN single point with band energies, 10 runs (16 atoms, 128 k-points, spin-polarised): from 2.4 min (bands at 86 k-points) to 4.0 min (bands at 759 k-points) on 16 vCPUs (AMD EPYC), summing to 34 min.", "BoltzTraP2, band interpolation and Boltzmann transport, 5 runs (16 atoms, 26 bands): from 3 s (35 irreducible k-points) to 18 s (1,518 irreducible k-points) on 4 vCPUs, summing to 34 s.", "Together these used 9.1 vCPU-hours."]}}